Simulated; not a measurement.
{"property": "binding of a point defect to a dislocation", "host": "InP", "host_structure": "zinc-blende", "dislocation": "Lomer edge dislocation", "burgers_vector": "1/2⟨110⟩, 4.18 Å long", "line": "⟨110⟩", "glide_plane": "{001}", "core": "P core", "form": "5/7 ring (rings as seen along the line)", "defect": "O in place of P", "series": ["Substitutes for P, and its vacancy, at the Lomer edge dislocation (P core) in InP, by defect", "O in place of P at the dislocations of InP, by dislocation"], "definition": "The defect's energy in the perfect crystal less that at its best place found at the core, each over the same cell without it, so that a positive value means attraction. The defect is defined by the atoms added and removed, and may take any shape. The main value has the Fermi level at the middle of each method's own gap, and on each side the charge that HSE06 makes stable there, among those found. The cores' own bands keep their filling.", "cell": "A periodic cell of 560 atoms, 16.7 Å long along the line, has two straight dislocations of opposite sign. Each lies 21 Å from the nearest other, and the cell was strained to cancel its mean stress, except along the line. The two cores are chemically unlike, and can carry opposite charges, which shifts each one's electrostatic potential. One dislocation takes the defect.", "method": "Plane-wave PAW DFT in our DFT code, at 0 K, with no vibrations or spin–orbit coupling. Every run has a cutoff of 330 eV (the middle of its fade, and below the program's default for many elements) and Gaussian smearing of 0.01 eV. r²SCAN relaxed the structures, at its own lattice. The values in HSE06 and a dielectric-dependent r²SCAN hybrid (10.3% exact exchange, which is 1/ε∞ in r²SCAN) are single points on those. Each supercell's energy follows our DFT code's search for lower electronic states, magnetic ones included. The reference is a perfect supercell of 576 atoms with the same length along the line. Forces are under 0.02 eV/Å, at the k-point (¼, ¼, ¼). Charged cells have Kumagai and Oba's correction, with r²SCAN's static permittivity (a mean of 12.7), and the two cells are aligned by the potential at the atoms farthest from the cores. A charge counts only where our own test finds its carriers bound to the defect, and not spread through the cell or along a core. A carrier that only a hybrid's own relaxation would trap is missed.", "search": "At the core the learned potential PET-MAD made 55 relaxations, from unlike sites and from random leaps. At each charge of the main search another learned potential relaxed 34 starts. DFT relaxed 15 structures: the lowest of those and some sites picked for their strain or bonding, and at other charges its own lowest and some with a bond opened. The perfect crystal was searched likewise, with 8 in DFT.", "known_errors": "This kind of calculation missed its small check against measurements. In Si, r²SCAN binds neutral O 44% and neutral B 90% more strongly than measured, and neutral Au 53% more weakly, though measurements average over sites. A weaker check of sites, mostly against images of nitride alloys, passed with 9 of 10: in eight cases in GaN, AlN and diamond (four from one experiment) r²SCAN puts the solute on the observed side of the core, as its size alone would, and in GaN it picks the dislocation that gathers more Al, but not the one that gathers more Mg. Binding energies in other hosts, and the charge levels, are unchecked. In 15 repeats, a cell with 1.8 times the atoms changed r²SCAN's binding by 0.025 eV (3%) on average, and by up to 0.08 eV (20%) for a charged dopant in GaAs. In 5, a longer line changed it by 0.016 eV (1%) on average. In 29 random cases, two searches from different seeds, one twice as wide and neither with exchanges of atoms, gave main values within 0.05 eV in 25. For a vacancy and an interstitial in SiC they differed by 0.6 and 0.7 eV (19 and 66%). In 6 cases the energy at some charge differed by over 0.1 eV, so the other charges and the levels are less sure. On 67 bindings in 14 semiconductors, r²SCAN in VASP differed by 0.024 eV (2%) on average, and at most by 0.18 eV (43%), for Cu in InP. That leaves out five in which VASP ended in another spin state, and those in which it gave no value. In 58 tests of r²SCAN, PBEsol and RPBE on small cells, these settings gave forces within 0.5% of those at 600 eV with the default cores.", "doubts": ["A charged defect's binding here includes the electrostatic potential of a charged line, which depends on the distance to the other core, and in a real crystal on its screening.", "Some of these results are doubtful; see the notes after them."], "charge": {"at_the_core": 1, "in_the_perfect_crystal": 1}, "binding_energy_eV": {"r²SCAN": 1.36, "HSE06": 1.39, "dielectric-dependent r²SCAN hybrid": 1.41}, "agreement": "All find attraction. They span 0.05 eV, or 4% of their mean size.", "second_code": {"about": "r²SCAN single points on the same structures and k-points, in VASP at 520 eV with its own PAW files and from the same starting moments, with the charge +1 on both sides.", "binding_eV": {"VASP": 1.42, "our DFT code": 1.36}}, "by_charge": {"+1": {"r²SCAN at the core": "4 In at 2.22–2.28 Å, 0.0 μB", "r²SCAN in the perfect crystal": "4 In at 2.35–2.36 Å, 0.0 μB", "binding_eV": {"r²SCAN": 1.36, "HSE06": 1.39}}, "0": {"r²SCAN at the core": "leaves electrons in a band", "r²SCAN in the perfect crystal": "4 In at 2.30–2.31 Å, 1.0 μB"}, "−1": {"r²SCAN at the core": "3 In at 2.12–2.13 Å, 0.0 μB, but not stable while the clean core is neutral, so the core itself may hold these carriers", "r²SCAN in the perfect crystal": "4 In at 2.27 Å, 0.0 μB, and metastable, as freeing carriers to a band gains 0.11 eV"}, "−3": {"r²SCAN at the core": "leaves electrons in a band", "r²SCAN in the perfect crystal": "leaves electrons in a band"}}, "charge_levels": {"about": "Transitions between the charges that count, in eV above the perfect crystal's valence edge, so with no shallow, hydrogen-like ones. HSE06 has only the charges that r²SCAN makes stable, or nearly so, in or near its gap, at the core or in the crystal. The core's are given only within the window in which the clean core stays neutral, as judged by the clean array's bands and by opening a bond to trap two carriers.", "r²SCAN": {"crystal's_gap": 1.03, "in_the_perfect_crystal": {"+1/0": 0.87}, "window": [0.37, 0.61], "at_the_core": "none found", "binding_eV_with_the_Fermi_level_at_the_window's_ends": [1.36, 1.36]}, "HSE06": {"crystal's_gap": 1.36, "in_the_perfect_crystal": {"+1/0": 1.14}, "window": [0.44, 0.91], "at_the_core": "none found", "binding_eV_with_the_Fermi_level_at_the_window's_ends": [1.39, 1.39]}}, "by_place": {"about": "r²SCAN's binding at each unlike place that it relaxed, with the charge +1 there and in the perfect crystal. It leaves out 1 where the defect didn't hold that charge or the other dislocation changed, which may be lower. ", "columns": ["x from the core's middle (Å)", "y", "the clean site's volume (% over the crystal's)", "nearest atoms", "binding (eV)"], "rows": [[0.0, 3.3, -10.0, "4 In at 2.22–2.28 Å", 1.36], [3.8, 3.0, -6.5, "4 In at 2.23–2.34 Å", 0.6], [-9.9, 0.1, 1.4, "3 In at 2.15–2.16 Å", 0.59], [10.4, -9.3, -0.3, "4 In at 2.29–2.37 Å", 0.07, "between the dislocations"], [3.1, -2.8, 9.9, "3 In at 2.17–2.20 Å", -0.06], [0.8, 0.5, -3.0, "1 P at 1.67 Å", -0.7]]}, "structures_in_r²SCAN": {"about": "Of the main states. Atoms are given in Å from the guest, with z along the line, and at the core y normal to {001}. The crystal's nearest neighbours are 2.56 Å apart. A Löwdin charge depends on its basis, and suits only a comparison of the two places.", "clean_core": {"period_ang": 4.18, "in_8.35_ang_of_line": {"rings_of_3_4_5_or_7_atoms": {"5": 4, "7": 4}, "atoms_without_their_four_usual_neighbours": {"P bonded to 3 In and 1 P": 4}}, "shortest_and_longest_bonds_ang": {"In–P": [2.47, 2.72], "P–P": [2.23, 2.23]}, "least_and_greatest_bond_angle_deg": [92, 129]}, "at_the_core": {"ang_from_the_core's_middle": 3.3, "side": "the extra half-plane's (compressed)", "clean_site's_Voronoi_volume_percent_over_the_crystal's": -10.0, "clean_site's_neighbours": {"In": 4}, "electron's_potential_energy_at_the_clean_site_over_the_far_atoms'_eV": 0.24, "nearest_atoms": "4 In at 2.22–2.28 Å", "ang_off_its_site": 0.12, "host_atoms_that_moved_over_0.3_bonds": 0, "Lowdin_charge_e": -0.73, "moment_added_to_the_cell_muB": 0.0, "charge_correction_eV": 0.06, "atoms": ["O 0.00 0.00 0.00", "In 1.67 -1.46 0.00", "In -1.68 -1.46 0.00", "In 0.00 1.31 -1.87", "In 0.00 1.31 1.87", "P -1.12 -2.90 -2.06", "P 1.11 -2.90 -2.06", "P -1.12 -2.90 2.06", "P 1.11 -2.90 2.06", "P 3.81 -0.23 0.00", "P -3.81 -0.22 0.00", "P -2.05 2.70 -2.01", "P 2.06 2.70 2.02", "P 2.06 2.70 -2.02", "P -2.05 2.70 2.02", "P 0.00 0.13 -4.09", "P 0.00 0.13 4.09"]}, "in_the_perfect_crystal": {"nearest_atoms": "4 In at 2.35–2.36 Å", "ang_off_its_site": 0.0, "host_atoms_that_moved_over_0.3_bonds": 0, "Lowdin_charge_e": -0.72, "moment_added_to_the_cell_muB": 0.0, "charge_correction_eV": 0.06, "atoms": ["O 0.00 0.00 0.00", "In 0.00 -2.35 0.00", "In 2.22 0.78 0.00", "In -1.11 0.78 -1.93", "In -1.11 0.78 1.93", "P 1.18 -3.32 -2.06", "P -1.17 3.34 -2.03", "P 1.18 -3.32 2.06", "P -3.54 -0.01 -2.03", "P 3.53 -0.01 -2.06", "P 3.53 -0.01 2.06", "P -1.17 3.34 2.03", "P -3.54 -0.01 2.03", "P 2.35 3.35 0.00", "P -2.37 -3.33 0.00", "P 0.01 -0.01 -4.10", "P 0.01 -0.01 4.10"]}}, "notes_on_the_results": {"doubts": ["So whatever happens over about 5 Å from a core may owe more to the cell than to a lone dislocation."]}, "run_times": ["r²SCAN relaxation of the host alone in the dipole's cell, with a search for lower electronic states, in our DFT code (560 atoms): 52 s on one H200.", "a search of a defect's sites and shapes, with the learned potential PET-MAD, 2 runs (560 to 576 atoms): 203 to 382 s each on 16 vCPUs (AMD EPYC).", "r²SCAN relaxation of the defect in the dipole's cell, with a search for lower electronic states, in our DFT code, 15 runs (560 atoms): 48 to 148 s each on one H100.", "relaxations with a learned potential, and not DFT, 8 runs (560 to 576 atoms): 4 to 10 s each on one shared H100.", "r²SCAN relaxation of the host after the guest has left, in the dipole's cell, with a search for lower electronic states, in our DFT code (560 atoms): 61 s on one H100.", "HSE06 single point of the defect in the dipole's cell, with a search for lower electronic states, in our DFT code, 2 runs (560 atoms): 126 to 127 s each on one H100.", "HSE06 single point of the host alone in the dipole's cell, with a search for lower electronic states, in our DFT code (560 atoms): 99 s on one H200.", "r²SCAN relaxation of carriers that the clean core traps, in the dipole's cell, with a search for lower electronic states, in our DFT code, 2 runs (560 atoms): 76 to 107 s each on one H200.", "dielectric-dependent r²SCAN hybrid single point of the defect in the dipole's cell, with a search for lower electronic states, in our DFT code (560 atoms): 150 s on one H100.", "dielectric-dependent r²SCAN hybrid single point of the host alone in the dipole's cell, with a search for lower electronic states, in our DFT code (560 atoms): 132 s on one H200.", "r²SCAN relaxation of the host alone in the perfect supercell, with a search for lower electronic states, in our DFT code (576 atoms): 46 s on one H100.", "r²SCAN relaxation of the defect in the perfect supercell, with a search for lower electronic states, in our DFT code, 8 runs (576 atoms): 48 to 127 s each on one H100.", "HSE06 single point of the defect in the perfect supercell, with a search for lower electronic states, in our DFT code, 3 runs (576 atoms): 133 to 138 s each on one H100.", "HSE06 single point of the host alone in the perfect supercell, with a search for lower electronic states, in our DFT code (576 atoms): 111 s on one H200.", "dielectric-dependent r²SCAN hybrid single point of the defect in the perfect supercell, with a search for lower electronic states, in our DFT code (576 atoms): 166 s on one H100.", "dielectric-dependent r²SCAN hybrid single point of the host alone in the perfect supercell, with a search for lower electronic states, in our DFT code (576 atoms): 148 s on one H200."]}